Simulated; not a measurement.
{"formula": "Fr2LiGaF6", "space_group": "P-3m1", "property": "refractive index and optical absorption", "method": {"name": "r²SCAN by independent particles, moved to HSE06's gap, without excitons, local fields, phonons or spin–orbit coupling", "program": "dft", "known_error": "In our tests on 54 crystals with direct gaps over 1.2 eV, it missed the refractive index measured below the gap by 3% on average, while Abbe numbers were about a quarter too high, and absorption near the edge was often only half the measured."}, "notes": ["The onsets rest on HSE06's gap, which is too narrow in such halides, and leave out excitons, which lower a real edge and so take back part of that error. In our tests on five, that gap lay from 1.5 eV under the measured edge of absorption to 0.3 above it.", "The remaining notes are on the crystal's structure and ground state.", "Nearly all the compounds of Fr from which the hull is built are copies of like elements' compounds, so a missing competing phase is likelier than usual.", "The gap of a halide in r²SCAN is typically 25 to 35% too narrow, by our tests.", "With spin–orbit coupling a gap in r²SCAN is usually too narrow, so it needn't be nearer the real one than the gap without."], "caution": "Some of these results are doubtful; see the notes after them.", "values": {"refractive_index_at_long_wavelengths": 1.52, "electronic_permittivity": 2.3, "refractive_index_at_589_nm": 1.52, "refractive_index_at_589_nm_by_polarisation": {"across c": 1.52, "along c": 1.53}, "birefringence_at_long_wavelengths": 0.002, "birefringence_at_589_nm": 0.002, "abbe_number": 90, "onset_of_direct_absorption_at_1_per_μm_eV": 8.36, "onset_above_band_gap_eV": 0.15, "onset_of_direct_absorption_at_10_per_μm_eV": 9.08, "direct_absorption_at_589_nm_per_μm": 0, "efficiency_of_an_ideal_solar_cell_0.5_μm_thick_by_direct_absorption_percent": 0.0}, "structure": {"cell": {"a": 6.377, "c": 5.077}, "sites": [["Fr", "2d", "1/3", "2/3", 0.2288], ["Li", "1a", 0, 0, 0], ["Ga", "1b", 0, 0, 0.5], ["F", "6i", 0.1356, 0.8644, 0.73]], "relaxed_in": "r²SCAN", "starting_structure": "a guess, made by putting other elements into another crystal's structure, with its cell estimated from like compounds, by learned potentials and a fit to DFT's volumes"}, "ground_state": {"method": "r²SCAN", "program": "dft", "energy_above_hull_meV_per_atom": 0, "magnetic_order": "none"}, "notes_on_the_results": {"notes": ["Every transition is moved up by 1.24 eV, which makes the least direct gap 8.26 eV, as in HSE06. The band gap in HSE06 is 8.21 eV, and without phonons nothing is absorbed between the two.", "The transition across r²SCAN's least direct gap, at Γ, is forbidden or nearly so: its Kane energy 2|p|²/m is under 0.01 eV. The first transition at that point whose mean Kane energy is 1 eV or more lies 0.09 eV higher.", "Some polarisation reaches 1 per μm at 8.35 eV, and at 8.67 eV all of them do, a spread of 0.32 eV. By axis, it is first reached at 8.35 eV across c and 8.67 eV along c.", "Up to 15 eV, the mean ε₂, smoothed by 0.1 eV, has peaks of 2.3 at 12.8 eV and 4.3 at 14.8 eV.", "Spin–orbit coupling, which is left out, narrows the least direct gap by 0.53 eV, and may move the onsets by as much."]}, "run_times": {"this_property": ["HSE06 single point with band energies (10 atoms, 36 k-points, bands at 3 k-points): 15 s on 16 vCPUs (Intel Xeon).", "r²SCAN single point with independent-particle optics, 2 runs (10 atoms, 150 k-points): 24 s (1 k-point for the optics, 27 empty bands) and 4.2 min (42 empty bands, k·p interpolation between the k-points) on 4 vCPUs (Intel Xeon).", "Together these used 22 vCPU-minutes."]}}